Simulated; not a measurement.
{"formula": "Li4Ca3Mn2N6", "space_group": "C2/m", "property": "electric field gradients and quadrupole couplings", "method": {"name": "r²SCAN", "program": "dft", "known_error": "In our tests on 74 crystals, none a known magnet or with a U, 83 quadrupole couplings lay typically 10% from the measured ones, but small ones can be far off, and in four salts with nearly degenerate d orbitals Fe's Mössbauer splittings were mostly 1.6 to 3 times too large."}, "notes": ["The gradients are for atoms at rest. Vzz is the tensor's principal value of largest size. A coupling is the size of eQVzz/h, for the isotope's tabulated quadrupole moment Q (Stone, IAEA, INDC(NDS)-0833, 2021). A site's number counts its element's sites in the structure's order.", "The remaining notes are on the crystal's structure and ground state.", "r²SCAN can choose the wrong magnetic order, or give one to a crystal that really has none."], "caution": "Some of these results are doubtful; see the notes after them.", "structure": {"cell": {"a": 5.855, "b": 9.729, "c": 5.982, "beta": 90.3}, "sites": [["Li", "8j", 0.1369, 0.3295, 0.872], ["Ca", "2a", 0, 0, 0], ["Ca", "4h", 0, 0.1782, 0.5], ["Mn", "4i", 0.3835, 0, 0.6626], ["N", "4i", 0.2884, 0, 0.3567], ["N", "8j", 0.2155, 0.3473, 0.2082]], "relaxed_in": "r²SCAN", "starting_structure": "a calculated one from the Open Quantum Materials Database"}, "values": {"sites": {"Li": {"Vzz_1e21_V_per_m2": 0.163, "asymmetry": 0.81, "isotope": "7Li", "quadrupole_coupling_size_MHz": 0.158, "highest_NQR_line_MHz": 0.087}, "Ca1": {"Vzz_1e21_V_per_m2": -4.35, "asymmetry": 0.61, "isotope": "43Ca", "quadrupole_coupling_size_MHz": 4.29, "highest_NQR_line_MHz": 0.884}, "Ca2": {"Vzz_1e21_V_per_m2": -4.52, "asymmetry": 0.29, "isotope": "43Ca", "quadrupole_coupling_size_MHz": 4.46, "highest_NQR_line_MHz": 0.947}, "Mn": {"Vzz_1e21_V_per_m2": 5.81, "asymmetry": 0.59, "Vzz_axis": "along b", "isotope": "55Mn", "quadrupole_coupling_size_MHz": 46.4, "highest_NQR_line_MHz": 13.1}, "N1": {"Vzz_1e21_V_per_m2": -1.29, "asymmetry": 0.55, "isotope": "14N", "quadrupole_coupling_size_MHz": 0.636, "highest_NQR_line_MHz": 0.566}, "N2": {"Vzz_1e21_V_per_m2": -1.65, "asymmetry": 0.65, "isotope": "14N", "quadrupole_coupling_size_MHz": 0.816, "highest_NQR_line_MHz": 0.744}}}, "ground_state": {"method": "r²SCAN", "program": "dft", "energy_above_hull_meV_per_atom": 35, "magnetic_order": "antiferromagnetic"}, "notes_on_the_results": {"notes": ["By Löwdin's projections, Mn's d orbitals hold 5.52 electrons, and dxy + dx²−y² − (dxz + dyz)/2 − dz² is +0.35, with z along the axis of Vzz. These counts move charge from anions to cations, so they compare only between sites with like neighbours, and to about 0.03 electron. A positive imbalance makes Vzz more positive, but uneven p orbitals, which aren't counted, often outweigh it.", "The gradients are those of the magnetic state, whose order, uneven filling of the orbitals or slight distortion can give a site a gradient or an asymmetry that the structure's symmetry forbids. Where it makes a site's atoms differ, the largest is given. Vzz runs from −1.65 to −1.60 at N2. An NQR line leaves out the hyperfine field of that order, which would split it.", "Where the asymmetry is near 1, Vzz's sign and axis say little.", "The remaining notes are on the crystal's structure and ground state.", "Without a U, the gap in r²SCAN of a compound with moments on an open d shell can be several times too narrow."]}, "run_times": {"this_property": ["r²SCAN single point with electric field gradients (30 atoms, 120 k-points, spin-polarised): 22 s on 16 vCPUs (AMD EPYC).", "r²SCAN single point (30 atoms, 120 k-points, spin-polarised): 83 s on 16 vCPUs (Intel Xeon).", "Together these used 28 vCPU-minutes."]}}